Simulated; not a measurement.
{"guest": "Mo", "face": "CoAl(110)", "about": "Mo in place of Co, from the face inwards. That bears on whether it gathers at the face of a growing film of CoAl, or is buried in it. The face was cut from the crystal with a = 2.84 Å, with Al and Co outermost. It's the face that NiAl and RhAl have lowest in rev-vdW-DF2, and its surface energy is 5% above that of CoAl's own lowest, (210), at the middle of the film's range of chemical potentials. In r²SCAN+rVV10 a thinner clean slab has a lower magnetic state, which isn't used.", "method": "Plane-wave PAW DFT in VASP 6.6.1, with its usual datasets at 450 eV. rev-vdW-DF2 made the structures, from the proposals of the learned potential PET-MAD. RPBE, BEEF-vdW and r²SCAN+rVV10 are single points on those, with all lengths scaled to each one's own lattice. The face is an ideal one, in a small cell with no other defect, and energies are electronic unless they say otherwise. The slab is Al36Co36, 10.1 Å thick with its lowest 24 atoms held, in a cell of 0.68 nm² by 23.5 Å. Its k-mesh is 3×3 for structures and 4×4 shifted for energies, which are extrapolated from a Gaussian smearing of 0.2 eV, and have a dipole correction. The slab's runs have no spin, and each state was tested for a magnet from one start in rev-vdW-DF2. Against rev-vdW-DF2's, lengths are +1.3% in RPBE, +0.7% in BEEF-vdW, -0.7% in r²SCAN+rVV10. The guest is counted from solid Mo, and the atom that it replaces from ferromagnetic solid Co, which needn't be in equilibrium with this compound.", "search": "One Co atom was replaced in each of 3 of its planes. At each site, PET-MAD relaxed 32 starts up to 1.5 Å off the site, and DFT the lowest one or two that stayed within 2.4 Å of it and left the other atoms on theirs. Any structure in which whole planes of the film had slid was set aside, even if lower, since these values are for the unfaulted film. The guest may be lower between the atoms, on top of the face, or where a neighbour has filled the site, none of which is sought here, and nor is any barrier.", "known_errors": ["Our check against measurements, mostly quoted ones, had only lone atoms in pure metals, with no halogen and only two on a lattice site. It added the interstitials' zero-point energies. For the deepest H's energy against the enthalpy of solution in the bulk, in 14 cases (H), rev-vdW-DF2 was off by a mean 0.11 eV (24% of their mean size), and by 21% in the changes between them, which met our mark. The first figure is 42% in RPBE, 52% in BEEF-vdW and 23% in r²SCAN+rVV10. For the face's state against the deepest, beside the enthalpy of segregation, in 15 cases (C, S, Si and H), rev-vdW-DF2 was off by a mean 0.29 eV (23% of their mean size), and by 56% in the changes between them, which missed our mark. The first figure is 25% in RPBE, 25% in BEEF-vdW and 30% in r²SCAN+rVV10. Those on a lattice site were off by 0.70 eV (50%) and 0.75 eV (79%), against measurements that we had marked beforehand as weak.", "In random samples, the differences between a case's states and tops moved by a mean 0.01 eV (1% of their mean size) and at most 0.10 eV, in 174 cases, with two more k-points each way in rev-vdW-DF2. Lone atoms' formation energies then moved by a mean 0.01 eV (1% of their mean size) and at most 0.14 eV, in 171 cases. The Bader charges' grid wasn't tested.", "Our DFT code, a second code with its own datasets, differed on the energies between states and tops by a mean 0.02 eV (1% of their mean size) and at most 0.14 eV, in 122 cases, and in r²SCAN+rVV10 by a mean 0.02 eV (1% of their mean size) and at most 0.15 eV, in 122 cases. It didn't repeat the formation energies.", "On lattice sites, a larger slab moved those differences in rev-vdW-DF2 by a mean 0.11 eV (13% of their mean size) and at most 0.53 eV, in 18 cases, and the formation energies by a mean 0.09 eV (5% of their mean size) and at most 0.59 eV, in 20 cases.", "Between the atoms, a larger slab moved those differences in rev-vdW-DF2 by a mean 0.08 eV (4% of their mean size) and at most 0.37 eV, in 9 cases, and the formation energies by a mean 0.05 eV (4% of their mean size) and at most 0.20 eV, in 9 cases.", "With three times the starts, on the same potential, 1 of 119 states and 1 of 15 tops were new or over 0.05 eV lower."], "sites": [{"site_under_the_outermost_atoms_Å": 0.2, "the_guest_lies": "in the site", "formation_energy_eV": {"rev-vdW-DF2": 1.61, "RPBE": 1.5, "BEEF-vdW": 1.56, "r²SCAN+rVV10": 1.46, "range": "0.15 eV, 10% of their mean size", "signs": "agree"}, "energy_over_that_at_4.1_Å_eV": {"rev-vdW-DF2": -0.79, "RPBE": -0.7, "BEEF-vdW": -0.71, "r²SCAN+rVV10": -1.08, "range": "0.38 eV, 46% of their mean size", "signs": "agree"}, "in_rev-vdW-DF2": {"move_off_the_site_Å": 0.28, "height_over_the_clean_face's_outermost_atoms_Å": 0.08, "nearest_neighbours_Å": {"Al": [2.57, 2.57, 2.59, 2.59, 2.64, 2.64], "Co": [2.75, 2.75, 2.97, 2.97]}, "bader_charge_e": -1.2, "largest_move_of_a_film_atom_Å": 0.15, "it_and_its_neighbours_Å": "Mo 0.00 0.00 0.08; Al 1.48 2.10 0.05; Al -1.48 -2.10 0.05; Al -2.50 0.67 0.04; Al 2.51 -0.67 0.04; Al -0.47 1.33 -2.15; Al 0.47 -1.33 -2.15; Co -0.92 2.57 -0.20; Co 0.93 -2.57 -0.20; Co -1.88 -0.67 -2.12; Co 1.88 0.67 -2.12"}}, {"site_under_the_outermost_atoms_Å": 2.1, "the_guest_lies": "in the site", "formation_energy_eV": {"rev-vdW-DF2": 1.69, "RPBE": 1.65, "BEEF-vdW": 1.74, "r²SCAN+rVV10": 1.76, "range": "0.11 eV, 6% of their mean size", "signs": "agree"}, "energy_over_that_at_4.1_Å_eV": {"rev-vdW-DF2": -0.71, "RPBE": -0.56, "BEEF-vdW": -0.54, "r²SCAN+rVV10": -0.77, "range": "0.23 eV, 36% of their mean size", "signs": "agree"}, "in_rev-vdW-DF2": {"move_off_the_site_Å": 0.46, "height_over_the_clean_face's_outermost_atoms_Å": -1.68, "nearest_neighbours_Å": {"Co": [2.38, 2.38, 2.85, 2.85], "Al": [2.61, 2.61, 2.62, 2.62, 2.65, 2.65, 2.79, 2.79]}, "bader_charge_e": -0.75, "largest_move_of_a_film_atom_Å": 0.47, "it_and_its_neighbours_Å": "Mo 0.00 0.00 -1.68; Co -1.78 -0.63 -0.24; Co 1.78 0.63 -0.24; Al -1.45 -2.11 -2.16; Al 1.45 2.11 -2.16; Al -2.48 0.72 -2.15; Al 2.48 -0.72 -2.15; Al -0.55 1.51 0.43; Al 0.55 -1.51 0.43; Al -0.47 1.33 -4.09; Al 0.47 -1.33 -4.09; Co -0.95 2.65 -2.11; Co 0.95 -2.65 -2.11"}}, {"site_under_the_outermost_atoms_Å": 4.1, "the_guest_lies": "in the site", "formation_energy_eV": {"rev-vdW-DF2": 2.4, "RPBE": 2.2, "BEEF-vdW": 2.28, "r²SCAN+rVV10": 2.53, "range": "0.33 eV, 14% of their mean size", "signs": "agree"}, "in_rev-vdW-DF2": {"move_off_the_site_Å": 0.07, "height_over_the_clean_face's_outermost_atoms_Å": -4.07, "nearest_neighbours_Å": {"Al": [2.53, 2.53, 2.53, 2.53, 2.55, 2.55, 2.56, 2.56], "Co": [2.83, 2.83, 2.85, 2.85, 2.9, 2.9]}, "bader_charge_e": -1.95, "largest_move_of_a_film_atom_Å": 0.15, "it_and_its_neighbours_Å": "Mo 0.00 0.00 -4.07; Al 1.45 2.07 -4.10; Al -1.45 -2.07 -4.10; Al 2.44 -0.69 -4.09; Al -2.44 0.69 -4.09; Al -0.49 1.38 -1.98; Al 0.49 -1.38 -1.98; Al 0.48 -1.37 -6.17; Al -0.48 1.37 -6.17; Co 1.90 0.67 -2.09; Co -1.90 -0.67 -2.09; Co -0.95 2.69 -4.10; Co 0.95 -2.69 -4.10; Co 1.91 0.67 -6.14; Co -1.91 -0.67 -6.14"}}], "run_times": ["rev-vdW-DF2 single points on a crystal at several volumes in VASP, 3 runs (1 to 2 atoms): 338 to 432 s each on 16 vCPUs (AMD EPYC).", "RPBE single points on a crystal at several volumes in VASP, 3 runs (1 to 2 atoms): 24 to 76 s each on 16 vCPUs (AMD EPYC).", "BEEF-vdW single points on a crystal at several volumes in VASP, 3 runs (1 to 2 atoms): 388 to 420 s each on 16 vCPUs (AMD EPYC).", "r²SCAN+rVV10 single points on a crystal at several volumes in VASP, 3 runs (1 to 2 atoms): 83 to 214 s each on 16 vCPUs (AMD EPYC).", "a search with the learned potential PET-MAD, 4 runs (72 atoms): 45 to 66 s each on 16 vCPUs (AMD EPYC).", "rev-vdW-DF2 relaxation of a slab in VASP, with the learned potential PET-MAD choosing the steps, 5 runs (72 atoms): 583 to 884 s each on 16 vCPUs (AMD EPYC, Intel Xeon).", "rev-vdW-DF2 single point on a slab in VASP, with Bader's charges by critic2, 4 runs (72 atoms): 608 to 1,170 s each on 16 vCPUs (AMD EPYC).", "RPBE, BEEF-vdW and r²SCAN+rVV10 single points on a slab in VASP, 4 runs (72 atoms): 2,465 to 4,193 s each on 16 vCPUs (AMD EPYC, Intel Xeon).", "rev-vdW-DF2 test for spin in VASP, 4 runs (72 atoms): 1,954 to 11,361 s each on 16 vCPUs (AMD EPYC, Intel Xeon)."]}